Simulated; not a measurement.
{"step": "SiCH3* + H* → CH4* + Si*", "face": "C54-TiSi₂(111)", "about": "Part of a network of reactions for the thermal atomic layer deposition of TiSi2 on itself. The slab was cut from the crystal at rev-vdW-DF2's lattice (a = 4.805, b = 8.267, c = 8.541 Å), and is 6.9 Å thick, with its lowest 42% of atoms held and Si outermost. In rev-vdW-DF2 it had the lowest surface energy of 26 endings of 9 low-index faces that aren't polar, each in its smallest cell, at chemical potentials midway between those of the film's equilibria with its two neighbouring solids. In rev-vdW-DF2's tests of this slab with Cl, CO and an adatom, a finer k-mesh than the energies' moved an energy of adsorption by up to 0.01 eV (1.1%), a wider cell (where the site was the same) by 0.006 eV (0.5%), and more held layers by 0.04 eV (3.5%), where the percentages are of those energies' mean size. The film is taken to be this form of the crystal, though it may grow in another, or be amorphous.", "method": "Plane-wave PAW DFT in our DFT code. rev-vdW-DF2 made the structures and vibrations, from starts that learned potentials proposed, and r²SCAN+rVV10, optB88-vdW and RPBE are single points on those structures. optB88-vdW is close kin to rev-vdW-DF2, so their agreement shows little, and RPBE has no dispersion, so it binds large fragments too weakly. A star marks what is adsorbed. Each fragment is alone in its cell on a clean face, where a film that grows is crowded and rough. Energies are electronic, with no zero-point energy unless they say so. The slab is Ti24Si48, with its lowest 30 atoms held, in a cell of 1.36 nm² by 25 Å, with a dipole correction. Its k-mesh is 2×2 shifted for structures and 3×3 for energies, which are extrapolated from a Gaussian smearing of 0.2 eV. Each energy had a search for lower electronic states. rev-vdW-DF2's also tested for a magnet, and the other methods have spin only where it found one. Wavenumbers are with the slab held still, so by the reduced mass the stretch of a bond to one of its atoms is too low, by up to about half where that atom is much the lighter. Reactants and products are each at their lowest found, and apart, from runs that aren't among those timed here. Atoms count as bonded within 1.22 times the sum of their covalent radii plus 0.1 Å, and hollows of different stacking aren't told apart.", "search": "The learned potential PET-MAD began 18 scans and 40 guesses with the bonds half made, and refined the lowest, which it also tried at 24 other places. Another learned potential climbed from 32 copies of the lowest tops. DFT tried 4 of the lowest paths, and a lower one may exist. Moves between sites and conformers are taken to be faster than the step. One calculator jumped between all these structures, which is the likely cause of any warning on its trajectory's energy.", "known_errors": ["Against 15 barriers of small molecules on Ru, Rh, Ir and NiAl, derived from measurements (three are those of functionals that match molecular beams, one of them RPBE), the mean absolute error was 0.41 eV (46% of the mean size) in rev-vdW-DF2, 0.50 (55%) in r²SCAN+rVV10, 0.35 (39%) in optB88-vdW and 0.16 (18%) in RPBE. On average rev-vdW-DF2 put the 7 from the gas 0.56 eV (77%) too low, the 5 splittings on the surface 0.29 eV (31%) too low and the 3 recombinations 0.28 eV (22%) too high. In rev-vdW-DF2, 29 differences between them of over 0.2 eV (0.87 on average) were 58% off, and 86% had the right sign. So rev-vdW-DF2 missed our pass mark (0.2 eV and 25%, with differences under 50% off and 85% right in sign). RPBE met it. Trends between faces are barely tested. No measured case had a halogen, a precursor or a large ligand, or was on Mo or a silicide.", "A random 162 steps were searched again on PET-MAD alone, about three times as hard and from another seed. In rev-vdW-DF2 its top was over 0.1 eV lower (about 14% of a typical barrier) in 24, and that much higher in 11. Only 10 of the lower ones were converged saddles that lead to the products, and those were at most 0.5 eV lower.", "As a test of the program alone, VASP made r²SCAN+rVV10 single points on the same structures for 1099 steps of smaller fragments without spin. Its barriers differed from our DFT code's by a mean 0.004 eV (0.6% of their mean size), and by at most 0.03."], "outcome": "The top is a saddle that was converged on DFT's forces, with a negative curvature along its mode. DFT relaxations from its two sides gave the structures before and after it. Those could stop at 0.05 eV/Å, so either may be a shelf and no true minimum.", "top_above_the_reactants_eV": {"rev-vdW-DF2": 2.19, "r²SCAN+rVV10": 2.33, "optB88-vdW": 2.27, "RPBE": 2.19, "range": "0.14 eV, 6% of their mean size (0.14 eV without RPBE)"}, "reaction_energy_eV": {"rev-vdW-DF2": 0.19, "r²SCAN+rVV10": 0.19, "optB88-vdW": 0.08, "RPBE": -0.12, "range": "0.31 eV, 214% of their mean size (0.11 eV without RPBE)", "signs": "differ, but only by RPBE's"}, "rates": {"about": "By transition-state theory, at kT/h over the highest in free energy of the top and the two sides, with no tunnelling, diffusion or count of equivalent paths. Where two fragments meet, a constant is per site, and is to be multiplied by both coverages. The adsorbate's atoms vibrate harmonically on a rigid slab, with imaginary modes and those under 50 cm⁻¹ raised to that, which understates the entropy of what is loosely bound.", "°C": [200, 300, 400], "forward": {"rev-vdW-DF2_zero_point_change_to_the_top_eV": -0.09, "rev-vdW-DF2_prefactor_over_the_top_at_300_°C_per_s": "1.4e+13", "log10_rate_constant_per_s": {"rev-vdW-DF2": [-9.3, -5.3, -2.5], "r²SCAN+rVV10": [-10.8, -6.5, -3.5], "optB88-vdW": [-10.2, -6.1, -3.2], "RPBE": [-9.3, -5.3, -2.5], "range": [1.5, 1.2, 1.0], "range_without_RPBE": [1.5, 1.2, 1.0]}}, "backward": {"rev-vdW-DF2_zero_point_change_to_the_top_eV": -0.15, "rev-vdW-DF2_prefactor_over_the_top_at_300_°C_per_s": "4.7e+10", "log10_rate_constant_per_s": {"rev-vdW-DF2": [-9.0, -5.6, -3.2], "r²SCAN+rVV10": [-10.4, -6.8, -4.2], "optB88-vdW": [-11.0, -7.2, -4.6], "RPBE": [-12.3, -8.3, -5.5], "range": [3.3, 2.7, 2.3], "range_without_RPBE": [2.0, 1.6, 1.4]}}}, "in_rev-vdW-DF2": {"apart": {"SiCH3*": "Si to 3 Si and 2 Ti", "H*": "H to 1 Si and 1 Ti", "CH4*": "no bond to the slab", "Si*": "Si to 3 Si and 2 Ti"}, "along_the_path": {"before": {"eV_against_the_top_on_the_structures_mesh": -2.23, "parting_C1–Si5_Å": 1.89, "forming_C1–H6_Å": 3.16, "bonded": "Si to 3 Si and 2 Ti; H to 1 Si and 1 Ti"}, "top": {"eV_against_the_top_on_the_structures_mesh": 0.0, "parting_C1–Si5_Å": 2.16, "forming_C1–H6_Å": 1.37, "bonded": "Si to 3 Si and 2 Ti"}, "after": {"eV_against_the_top_on_the_structures_mesh": -1.8, "parting_C1–Si5_Å": 4.42, "forming_C1–H6_Å": 1.1, "bonded": "Si to 3 Si and 2 Ti"}}, "at_the_top": {"bonds_to_the_slab_Å": {"Si5–Si(s)": [2.38, 2.56, 2.6], "Si5–Ti(s)": [2.51, 2.56]}, "own_bonds_Å": {"C1–H2": 1.11, "C1–H3": 1.1, "C1–H4": 1.1, "C1–Si5": 2.16, "C1–H6": 1.37}, "bader_charge_e": -0.21, "bader_charges_e": {"C1": -0.46, "H2": 0.06, "H3": 0.07, "H4": 0.06, "Si5": 0.05, "H6": 0.02}, "work_function_eV": {"clean": 4.68, "with_it": 4.19}, "d_band_centre_of_the_bonded_atoms_when_clean_eV": 1.08, "largest_move_of_a_slab_atom_Å": 0.68, "wavenumbers_cm-1": "1331i 27 109 131 201 235 283 401 490 696 933 1094 1333 1379 1410 2848 2962 3042", "structure_Å": "C1 0.00 0.00 2.31; H2 -0.37 -0.99 2.65; H3 -0.76 0.72 2.65; H4 0.97 0.17 2.80; Si5 0.07 -0.96 0.37; H6 0.26 0.78 1.22; Ti(s) -0.81 -0.25 -1.86; Ti(s) 2.22 -1.04 -1.01; Si(s) 1.04 1.29 -0.50; Si(s) -1.67 -2.47 -0.74; Si(s) 0.96 -3.16 0.18"}}, "notes_on_the_results": {"doubts": ["Si* moves an atom of the slab by 0.77 Å, so it doesn't simply lie on the face as that was cut."]}, "run_times": ["a search for a fragment's poses with the learned potential PET-MAD (77 atoms): 165 s on 16 vCPUs (AMD EPYC).", "a search for a step's saddles with the learned potential PET-MAD (78 atoms): 1,576 s on 16 vCPUs (AMD EPYC).", "rev-vdW-DF2 search for a saddle and its ends in our DFT code, with the learned potential PET-MAD choosing the steps, 2 runs (78 atoms): 579 to 1,673 s each on 16 vCPUs (AMD EPYC).", "rev-vdW-DF2 relaxation of a slab in our DFT code (72 atoms): 25 s on 16 vCPUs (AMD EPYC).", "rev-vdW-DF2 single point on a slab in our DFT code, with a search for lower electronic states, 3 runs (72 to 78 atoms): 14 to 331 s each on 16 vCPUs (AMD EPYC).", "r²SCAN+rVV10 single point on a slab in our DFT code, with a search for lower electronic states, 2 runs (72 to 78 atoms): 85 to 145 s each on 16 vCPUs (AMD EPYC).", "optB88-vdW single point on a slab in our DFT code, with a search for lower electronic states, 2 runs (72 to 78 atoms): 27 to 52 s each on 16 vCPUs (AMD EPYC).", "RPBE single point on a slab in our DFT code, with a search for lower electronic states, 2 runs (72 to 78 atoms): 19 to 30 s each on 16 vCPUs (AMD EPYC).", "searches for saddles and their ends with a learned potential, and not DFT (78 atoms): 28 s on one shared H100.", "rev-vdW-DF2 force constants of an adsorbate by finite differences in our DFT code (78 atoms): 519 s on 16 vCPUs (AMD EPYC)."]}